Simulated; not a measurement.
{"material": "amorphous SiO₂/largely crystalline HfO₂ with an oxide layer of 75% Ca and 25% La", "family": "dipole layers between amorphous silica and largely crystalline hafnia", "design": {"dopant": "La", "codopant": "Ca", "share": 75}, "added_cations_1e14_per_cm2": {"Ca": 5.44, "La": 1.81}, "method": "Learned potentials made this structure. NEP89 quenched the two films, and PET-MAD relaxed them, and then, with every mass set to 25 u, melted the middle of the stack at 5000 K, held it at 3200 K for 4.5 ps, cooled it to 1400 K in 9 ps and then to 100 K, and relaxed it. r²SCAN at 500 eV (PAW, Γ point, dipole correction) then relaxed it for up to 12 steps, towards 0.12 eV/Å. Atoms tagged 0 stayed where the potentials put them, and those tagged 2 moved as one body. The undoped stacks' and crystalline oxides' values were calculated beforehand in the DFT code, with the same PAW files. A threshold shift is the vacuum step of a blank, which is the same stack with a layer of HfO₂, less this stack's.", "check_against_measurements": "This method missed its check: for six elements, differences between mean shifts were 0.32 V off, where 0.25 was allowed and predicting no change gives 0.44. That supports a large change's direction, and not its size. The other quantities are unchecked. No measured shift was compared for Ca.", "limits": "There is no silicon channel, gate metal or fixed charge, and the layer was put at the interface by hand. The potentials have no explicit long-range electrostatics. PET-MAD's energies favour large dipoles more than r²SCAN's do, so it probably exaggerates differences between layers. The slab's free faces can set its gap. The melt's height is fixed by an assumed volume for each oxide, which the added thickness mostly repeats.", "note": "This is one small glass. Its step scatters from glass to glass by 0.6 to 1.2 V, depending on the layer, so only the mean of many is a prediction. A state's shares are as the DFT code divides it among the atoms, and another division would give other shares.", "zero_of_the_shifts": "The blank only adds HfO₂ to HfO₂, which should shift nothing, yet its vacuum step lies 0.26 ± 0.05 V from that of the stack with no layer, for an unknown cause. So the zero of these shifts is unsure by about that much, and those from the blank were mostly more negative than the measured ones.", "threshold_shift_of_all_cells_V": {"mean": -0.811, "standard_error": 0.077, "cells": 128, "mean_from_the_stack_with_no_layer": -0.547}, "r2SCAN": {"vacuum_step_hafnia_less_silica_eV": -0.259, "slab_gap_eV": 4.175, "highest_filled_state_shares": {"O": 0.93, "Si": 0.05, "Hf": 0.0, "Ca": 0.02, "La": 0.0}, "lowest_empty_state_shares": {"O": 0.64, "Si": 0.16, "Hf": 0.05, "Ca": 0.12, "La": 0.03}, "threshold_shift_V": -1.266, "largest_force_left_eV_per_angstrom": 0.105, "dopants": {"Ca": {"effective_coordination_number": 4.46, "oxygen_bond_angstrom": 2.33, "share_of_its_oxygens_on_Si": 0.69, "share_of_its_oxygens_on_Hf": 0.54}, "La": {"effective_coordination_number": 5.26, "oxygen_bond_angstrom": 2.416, "share_of_its_oxygens_on_Si": 0.45, "share_of_its_oxygens_on_Hf": 0.55}}, "Si_O_Si_bridges": 40, "oxygens_on_one_Si": 16, "O_O_bonds": 0}, "structure_from_the_learned_potentials": {"cell_angstrom": [10.5, 10.5, 29.0], "elements": "O Si Si O O O Si O O O O Si O Si Si O Si Si O O O Si Si O O O O O O O O O Si O O O Si Si O O O Si O O O O Si O Si O Si O O O O Si O O Si Si O O Si Si O O Si O Si O O O Hf O O Hf O O Hf O O O Hf Hf Hf O O Hf O O Hf O O Hf O O O Hf O O O O O O Hf Hf O O O O O O O O O O O Hf Hf O O O O O O Hf Hf O O Hf O O Hf Hf Hf O O O O Hf O Hf Hf Hf Ca O Ca Ca O O O O O Ca O Ca O La Ca O La", "tags": "11011110011110101111101110110111100101000000001100000110011111001001000012212211222112212211122211111112211121121222122111212212221122222111122111111111111111111", "positions_angstrom": [[4.786, 0.591, 10.556], [2.225, 8.474, 9.386], [0.545, 3.571, 8.914], [9.676, 5.986, 14.682], [10.277, 4.434, 10.051], [6.22, 4.684, 12.623], [2.881, 2.484, 13.48], [4.433, 6.752, 5.327], [5.133, 9.379, 5.823], [0.03, 0.783, 10.404], [4.858, 5.532, 9.597], [9.609, 5.663, 10.758], [8.679, 0.218, 12.956], [8.955, 9.348, 6.964], [3.966, 8.122, 13.222], [5.259, 4.156, 5.383], [0.159, 8.238, 11.573], [7.798, 1.101, 11.931], [2.709, 8.658, 14.053], [4.937, 9.365, 12.693], [3.539, 8.491, 16.633], [8.358, 6.497, 8.217], [0.34, 7.068, 14.411], [3.614, 1.165, 12.767], [8.156, 2.704, 11.959], [4.256, 7.725, 7.765], [8.702, 6.559, 9.774], [8.629, 5.215, 11.949], [6.817, 6.023, 8.141], [7.633, 10.155, 15.474], [9.475, 8.907, 10.704], [5.81, 8.706, 9.849], [4.969, 9.949, 9.361], [9.848, 2.943, 7.94], [9.446, 10.3, 8.178], [3.834, 7.084, 12.0], [4.066, 5.213, 5.761], [4.922, 0.411, 12.162], [5.896, 3.523, 7.793], [5.955, 1.586, 5.868], [10.474, 4.151, 5.65], [6.244, 3.152, 6.248], [1.408, 8.662, 8.001], [2.59, 8.597, 5.76], [10.284, 9.016, 6.038], [8.441, 7.936, 7.538], [7.409, 4.123, 11.729], [1.74, 2.839, 9.621], [6.064, 0.06, 6.482], [7.864, 3.404, 6.061], [1.165, 8.214, 6.468], [2.559, 4.74, 5.314], [1.379, 4.453, 7.817], [7.922, 0.485, 10.428], [6.293, 1.108, 12.558], [1.242, 4.994, 6.265], [0.971, 6.608, 6.296], [2.633, 6.857, 9.459], [8.727, 0.437, 14.608], [9.375, 10.393, 9.86], [3.332, 9.634, 9.306], [6.977, 4.22, 10.133], [9.262, 3.897, 6.725], [3.867, 6.323, 8.554], [1.527, 8.795, 10.843], [5.434, 0.229, 7.981], [4.122, 8.143, 6.166], [0.305, 6.599, 11.308], [6.134, 4.733, 8.855], [9.126, 5.378, 7.367], [7.634, 10.082, 6.324], [3.843, 5.244, 7.36], [8.576, 5.422, 16.301], [5.584, 7.763, 21.87], [5.582, 10.486, 21.676], [0.488, 7.634, 18.037], [9.083, 7.762, 21.868], [7.335, 5.276, 23.631], [9.032, 5.083, 19.547], [7.348, 1.391, 20.055], [9.086, 10.486, 21.677], [0.333, 2.836, 23.681], [9.083, 3.983, 23.258], [8.934, 0.194, 19.472], [2.99, 6.874, 15.597], [3.832, 5.277, 23.631], [9.081, 2.512, 21.868], [3.791, 7.806, 18.578], [3.832, 8.085, 23.683], [7.333, 2.835, 23.686], [7.615, 7.754, 18.424], [8.005, 4.241, 18.072], [2.295, 3.597, 18.325], [9.085, 9.232, 23.26], [0.334, 8.084, 23.683], [0.334, 0.027, 23.634], [0.419, 6.456, 19.903], [0.449, 2.541, 18.07], [9.423, 6.336, 17.975], [4.033, 5.232, 15.887], [10.32, 0.478, 14.959], [5.236, 2.686, 15.358], [0.386, 1.028, 19.956], [0.332, 5.277, 23.631], [2.084, 3.982, 23.258], [5.311, 4.422, 14.566], [2.184, 6.411, 17.746], [7.61, 6.539, 19.983], [7.333, 0.025, 23.633], [1.789, 8.834, 18.886], [0.133, 3.86, 19.58], [9.085, 5.236, 21.674], [3.607, 6.344, 19.969], [2.084, 10.485, 21.676], [5.584, 5.237, 21.675], [5.584, 2.512, 21.871], [5.66, 7.658, 18.027], [5.584, 3.983, 23.258], [7.333, 6.648, 22.158], [7.143, 9.604, 19.073], [0.744, 7.811, 15.871], [4.1, 9.498, 19.519], [2.084, 2.511, 21.868], [7.151, 4.479, 15.409], [3.833, 2.836, 23.684], [3.833, 1.396, 22.159], [2.012, 5.136, 19.511], [7.334, 8.084, 23.685], [2.082, 5.236, 21.675], [2.084, 9.232, 23.259], [5.379, 1.171, 17.725], [1.564, 2.808, 12.577], [0.332, 6.647, 22.157], [5.584, 9.233, 23.26], [0.332, 1.396, 22.158], [2.083, 7.763, 21.867], [3.833, 0.026, 23.634], [10.267, 3.672, 16.522], [9.495, 8.917, 18.552], [2.268, 0.182, 19.524], [3.796, 1.417, 20.048], [7.332, 1.397, 22.16], [3.833, 6.648, 22.157], [5.58, 0.424, 19.513], [2.076, 1.123, 10.752], [9.22, 1.406, 17.948], [1.796, 10.186, 15.556], [5.968, 8.651, 15.86], [1.677, 6.155, 14.089], [7.633, 7.177, 16.455], [8.369, 2.048, 14.736], [0.032, 8.189, 13.208], [4.786, 7.279, 14.396], [5.958, 7.063, 11.208], [3.737, 3.846, 13.305], [3.625, 2.476, 16.903], [2.347, 2.032, 14.945], [10.437, 2.931, 14.346], [2.435, 5.253, 11.97], [1.854, 1.005, 17.683], [7.186, 2.27, 16.722]]}, "structure_after_r2SCAN": {"cell_angstrom": [10.5, 10.5, 29.0], "elements": "O Si Si O O O Si O O O O Si O Si Si O Si Si O O O Si Si O O O O O O O O O Si O O O Si Si O O O Si O O O O Si O Si O Si O O O O Si O O Si Si O O Si Si O O Si O Si O O O Hf O O Hf O O Hf O O O Hf Hf Hf O O Hf O O Hf O O Hf O O O Hf O O O O O O Hf Hf O O O O O O O O O O O Hf Hf O O O O O O Hf Hf O O Hf O O Hf Hf Hf O O O O Hf O Hf Hf Hf Ca O Ca Ca O O O O O Ca O Ca O La Ca O La", "tags": "11011110011110101111101110110111100101000000001100000110011111001001000012212211222112212211122211111112211121121222122111212212221122222111122111111111111111111", "positions_angstrom": [[4.78, 0.668, 10.533], [2.274, 8.515, 9.352], [0.545, 3.571, 8.914], [9.79, 6.403, 14.531], [10.386, 4.521, 10.044], [6.354, 4.951, 12.503], [3.032, 2.892, 13.35], [4.433, 6.752, 5.327], [5.133, 9.379, 5.823], [0.025, 0.818, 10.44], [4.857, 5.528, 9.595], [9.716, 5.757, 10.739], [8.696, 0.427, 12.988], [8.955, 9.348, 6.964], [4.112, 8.406, 13.131], [5.259, 4.156, 5.383], [0.188, 8.401, 11.491], [7.894, 1.285, 11.89], [2.831, 8.959, 13.907], [5.108, 9.696, 12.791], [3.764, 8.989, 16.359], [8.358, 6.497, 8.217], [0.49, 7.444, 14.312], [3.723, 1.505, 12.715], [8.315, 2.861, 11.861], [4.256, 7.725, 7.765], [8.746, 6.59, 9.759], [8.77, 5.309, 11.944], [6.817, 6.023, 8.141], [7.831, 10.686, 15.562], [9.452, 8.965, 10.631], [5.916, 8.799, 9.85], [5.01, 9.996, 9.381], [9.848, 2.943, 7.94], [9.446, 10.3, 8.178], [3.997, 7.427, 11.862], [4.066, 5.213, 5.761], [5.007, 0.688, 12.134], [5.896, 3.523, 7.793], [5.955, 1.586, 5.868], [10.474, 4.151, 5.65], [6.244, 3.152, 6.248], [1.408, 8.662, 8.001], [2.59, 8.597, 5.76], [10.284, 9.016, 6.038], [8.441, 7.936, 7.538], [7.527, 4.256, 11.682], [1.727, 2.749, 9.518], [6.064, 0.06, 6.482], [7.864, 3.404, 6.061], [1.165, 8.214, 6.468], [2.559, 4.74, 5.314], [1.379, 4.453, 7.817], [7.946, 0.595, 10.413], [6.365, 1.446, 12.433], [1.242, 4.994, 6.265], [0.971, 6.608, 6.296], [2.646, 6.878, 9.472], [8.91, 0.861, 14.587], [9.372, 10.461, 9.84], [3.402, 9.636, 9.264], [7.051, 4.269, 10.094], [9.262, 3.897, 6.725], [3.867, 6.323, 8.554], [1.554, 8.917, 10.761], [5.434, 0.229, 7.981], [4.122, 8.143, 6.166], [0.359, 6.752, 11.288], [6.134, 4.733, 8.855], [9.126, 5.378, 7.367], [7.634, 10.082, 6.324], [3.843, 5.244, 7.36], [8.695, 6.011, 16.193], [5.8, 8.599, 21.701], [5.798, 11.322, 21.507], [0.668, 8.322, 17.919], [9.299, 8.598, 21.699], [7.551, 6.112, 23.462], [9.187, 5.838, 19.397], [7.561, 2.156, 19.876], [9.302, 11.322, 21.508], [0.549, 3.672, 23.512], [9.299, 4.819, 23.089], [9.138, 0.926, 19.328], [3.087, 7.27, 15.54], [4.048, 6.113, 23.462], [9.297, 3.348, 21.699], [3.998, 8.563, 18.38], [4.048, 8.921, 23.514], [7.549, 3.671, 23.517], [7.833, 8.524, 18.2], [8.195, 4.894, 17.972], [2.51, 4.321, 18.256], [9.301, 10.068, 23.091], [0.55, 8.921, 23.514], [0.55, 0.863, 23.464], [0.649, 7.278, 19.738], [0.663, 3.271, 18.014], [9.589, 7.026, 17.796], [4.056, 5.556, 15.806], [10.516, 0.884, 14.848], [5.425, 3.158, 15.166], [0.604, 1.824, 19.801], [0.548, 6.113, 23.462], [2.3, 4.818, 23.088], [5.425, 4.901, 14.445], [2.388, 7.075, 17.616], [7.821, 7.356, 19.79], [7.549, 0.861, 23.464], [2.036, 9.642, 18.472], [0.34, 4.685, 19.444], [9.301, 6.072, 21.504], [3.823, 7.153, 19.8], [2.3, 11.321, 21.507], [5.8, 6.073, 21.506], [5.8, 3.348, 21.702], [5.873, 8.496, 17.825], [5.8, 4.819, 23.089], [7.549, 7.484, 21.988], [7.371, 10.352, 18.945], [0.899, 8.228, 15.729], [4.288, 10.234, 19.372], [2.3, 3.347, 21.699], [7.243, 5.058, 15.327], [4.049, 3.672, 23.515], [4.049, 2.232, 21.99], [2.232, 5.887, 19.385], [7.55, 8.92, 23.516], [2.298, 6.072, 21.506], [2.3, 10.068, 23.09], [5.55, 1.93, 17.617], [1.701, 3.181, 12.452], [0.548, 7.483, 21.988], [5.8, 10.069, 23.091], [0.548, 2.233, 21.989], [2.299, 8.599, 21.698], [4.049, 0.862, 23.465], [10.471, 4.304, 16.403], [9.713, 9.636, 18.399], [2.495, 0.929, 19.362], [4.004, 2.169, 19.884], [7.548, 2.233, 21.99], [4.049, 7.484, 21.988], [5.796, 1.146, 19.374], [2.062, 1.205, 10.834], [9.449, 2.097, 17.796], [2.032, 10.68, 15.466], [6.117, 9.14, 15.58], [1.807, 6.499, 14.008], [7.777, 7.765, 16.266], [8.587, 2.487, 14.606], [0.138, 8.516, 13.099], [4.915, 7.498, 14.266], [6.112, 7.123, 11.146], [3.88, 4.25, 13.142], [3.801, 3.217, 16.772], [2.511, 2.519, 14.837], [10.634, 3.42, 14.296], [2.551, 5.629, 11.897], [2.067, 1.779, 17.559], [7.385, 2.854, 16.609]]}, "run_times": ["melt and quench of 2 cells with the learned potential PET-MAD, 64 runs (161 atoms): 1,942 to 5,912 s each on 4 vCPUs (AMD EPYC, Intel Xeon).", "r²SCAN relaxation, 128 runs (161 atoms): 113 to 760 s each on 16 vCPUs (AMD EPYC, Intel Xeon).", "HSE06 single point, 4 runs (161 atoms): 579 to 783 s each on 16 vCPUs (AMD EPYC, Intel Xeon)."]}